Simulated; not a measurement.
{"formula": "MgTi5Rh6", "space_group": "Immm", "property": "orbital make-up of the electronic states", "method": {"name": "r²SCAN, with Löwdin's projections of the states", "program": "our DFT code", "known_error": "In our tests on 61 crystals, our DFT code and VASP agreed within 0.05 eV on a centre and 1 point on a share nine times in ten, but another choice of orbitals often changes a share by 10 to 60% of itself, and typically moves a centre by 0.1 eV, or by 0.3 for an early metal's d and 0.7 for a metal's p."}, "notes": ["Our DFT code projects the states on free atoms' orbitals, made orthogonal by Löwdin's method, and our own script averages over energy, so counts and shares are approximate.", "A shell's centre is the mean energy of the middle 80% of its filled states, over all its element's atoms, and its marks are the means around their 10% and 90% points. Its count includes its share of the bonds, so a formally empty shell has one too.", "Energies are from the Fermi level, and states are counted down to −12 eV, or −17 for Ti 3d. A shell may have gaps between its marks, so its centre is a mean and needn't be a level. Weight in a distant band can pull a mark far out, and the centre too.", "Densities of states are of both spins, and are converged to about 5%, except beside narrow peaks and in dips. Those at the Fermi level are averaged over about 0.1 eV, so beside a steep edge they take in its tail.", "The rest of the states lies in shells that aren't named, such as most elements' outer s, or in no orbital, as between the atoms. Most metals' empty p shells aren't projected on, so their neighbours' counts and shares take in part of that weight."], "values": {"filled_shells": {"Ti 3d": {"electrons_per_atom": 2.8, "centre_eV": -2.92, "lower_mark_eV": -5.0, "upper_mark_eV": -0.4}, "Rh 4d": {"electrons_per_atom": 8.4, "centre_eV": -3.52, "lower_mark_eV": -5.0, "upper_mark_eV": -1.9}}, "states_at_the_fermi_level_per_eV_per_atom": 1.0, "mean_states_per_eV_per_atom_in_ranges_from_the_fermi_level": {"−1.5 to 0 eV": 0.43, "−0.3 to 0 eV": 0.82, "0 to 0.3 eV": 1.21, "0 to 1.5 eV": 1.55}, "shares_at_the_fermi_level_percent": {"Ti 3d": 53, "Rh 4d": 36, "the rest": 12}, "states_at_the_fermi_level_per_eV_per_atom_of_its_element": {"Ti 3d": 1.26, "Rh 4d": 0.71}}, "structure": {"cell": {"a": 4.417, "b": 6.024, "c": 13.289}, "sites": [["Mg", "2a", 0, 0, 0], ["Ti", "2d", 0.5, 0, 0.5], ["Ti", "4i", 0, 0, 0.3357], ["Ti", "4j", 0.5, 0, 0.1643], ["Rh", "4h", 0, 0.2433, 0.5], ["Rh", "8l", 0, 0.2528, 0.1715]], "relaxed_in": "r²SCAN", "starting_structure": "a calculated one from the Alexandria database"}, "ground_state": {"method": "r²SCAN", "program": "our DFT code", "energy_above_hull_meV_per_atom": 28, "magnetic_order": "none"}, "notes_on_the_results": {"notes": ["Within 1.5 eV of the Fermi level the density of states, per eV and atom and averaged over about 0.1 eV, is highest (2.03) at +0.80 eV. Within 1.5 eV of the Fermi level it is lowest (0.18) at −0.80 eV."]}, "run_times": {"this_property": ["Our DFT code, r²SCAN single point with density of states (12 atoms, 9×9×9 k-mesh, 16×16×16 k-mesh for the density of states): 63 s on 16 vCPUs (AMD EPYC)."]}}